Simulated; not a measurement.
{"formula": "BaCaTi2O6", "space_group": "Amm2", "property": "relaxed structure and formation energy", "method": {"name": "r²SCAN", "program": "dft", "known_error": "On oxides and halides in our tests, it missed measured formation enthalpies by 0.07 eV per atom and volumes by 1% on average. Its competing phases and elements may have used any of our builds. Put on one zero, their energies agreed within 0.13 meV per atom in nine of ten, but about one magnetic run in fifty ended in another state."}, "notes": ["A learned potential took the relaxation's first steps, and DFT finished it. No distortion of lower symmetry was looked for, except any that an order of spins or orbitals brings, so the crystal may be unstable against one.", "The hull is built from a list of measured and predicted phases of these elements, in the same method. Most of those were relaxed by a learned potential and then loosely by DFT, which in a few left the potential's cell as it was.", "In our tests the cohesive energies of 22 transition metals missed by 0.4 eV per atom on average, and a compound carries its elements' errors in proportion.", "A label such as O1 counts that element's sites, in the structure's order.", "The formation energy is relative to bcc Ba, fcc Ca, ω-Ti (lower in r²SCAN than its usual form) and O₂ molecules.", "Our list of phases has no other structure of this formula, so none was compared.", "The gap in r²SCAN is typically 20 to 30% too narrow, by our tests."], "values": {"formation_energy_eV_per_atom": -3.397, "energy_above_hull_meV_per_atom": 31, "cohesive_energy_eV_per_atom": 6.45, "band_gap_eV": 2.51, "gap_is_direct": false, "least_direct_gap_eV": 3.25, "density_g_per_cm3": 4.82, "volume_Å3_per_atom": 12.72, "magnetic_order": "none", "dimensions_of_bonding": 3, "is_polar": true, "nearest_neighbours_Å": {"Ti–O": 1.78, "Ca–O": 2.37, "Ba–O": 2.63}, "neighbours": {"Ba": "12 O at 2.63 to 3.01 Å [BaO₁₂ cuboctahedron]", "Ca": "8 O (2 at 2.37, 2 at 2.53 and 4 at 2.63 Å)", "Ti": "5 O at 1.78 to 2.01 Å [TiO₅ square pyramid; 1 more O at 2.60 Å]", "O1": "2 Ti at 2.01 Å (171° apart), 2 Ca at 2.53 Å and 2 Ba at 2.88 Å", "O2": "2 Ti at 1.91 Å (147° apart) and 2 Ba at 2.63 Å", "O3": "2 Ti at 1.95 Å (158° apart), 1 Ca at 2.37 Å and 2 Ba at 2.79 and 3.01 Å", "O4": "1 Ti at 1.78 Å, 2 Ca at 2.63 Å and 2 Ba at 2.92 Å"}, "shortest_distances_of_other_pairs_Å": {"Ca–Ti": 3.3, "Ba–Ti": 3.42, "Ti–Ti": 3.65, "Ba–Ca": 3.8, "Ba–Ba": 3.83, "Ca–Ca": 3.83}, "lowest_mixture_of_other_formulas": [{"formula": "BaTiO3", "space_group": "R3m", "share_of_atoms": 0.5, "formation_energy_eV_per_atom": -3.408, "structure_is_from": "the Materials Project"}, {"formula": "CaTiO3", "space_group": "Pnma", "share_of_atoms": 0.5, "formation_energy_eV_per_atom": -3.447, "structure_is_from": "the Materials Project"}], "energy_above_that_mixture_meV_per_atom": 31}, "structure": {"cell": {"a": 3.828, "b": 7.652, "c": 8.689}, "sites": [["Ba", "2a", 0, 0, 0], ["Ca", "2a", 0, 0, 0.4378], ["Ti", "4e", 0.5, 0.2386, 0.7302], ["O", "2b", 0.5, 0, 0.2481], ["O", "2b", 0.5, 0, 0.7929], ["O", "4d", 0, 0.2444, 0.271], ["O", "4e", 0.5, 0.213, 0.5264]], "relaxed_in": "r²SCAN", "before_relaxation": {"source": "a calculated one, made by putting other elements into a structure from the Materials Project or the Crystallography Open Database and relaxing it with the learned potential PET-OMat", "space_group": "Amm2", "cell": {"a": 3.847, "b": 7.719, "c": 8.925}, "sites": [["Ba", "2a", 0, 0, 0], ["Ca", "2a", 0, 0, 0.435], ["Ti", "4e", 0.5, 0.2378, 0.7312], ["O", "2b", 0.5, 0, 0.2502], ["O", "2b", 0.5, 0, 0.7965], ["O", "4d", 0, 0.2448, 0.2755], ["O", "4e", 0.5, 0.2114, 0.5321]]}}, "notes_on_the_results": {"notes": ["Through its 12 O, Ba shares faces with 2 Ba, 3 Ca and 4 Ti, edges with 4 Ti, and corners with 4 Ba and 6 Ca. Through its 8 O, Ca shares faces with 3 Ba and 2 Ca, edges with 4 Ti, and corners with 6 Ba and 4 Ti. Through its 5 O, Ti shares faces with 2 Ba, edges with 2 Ba and 2 Ca, and corners with 2 Ca and 4 Ti (Ti–O–Ti 147 to 171°).", "No moments survive from a start with parallel spins.", "The band gap is indirect, from the zone-boundary point k = (0.5, 0, 0) to Γ. The least direct gap lies at Γ. Here k is in the reciprocal axes of the conventional cell."]}, "run_times": {"relaxation_and_ground_state": ["The learned potential PET-MAD, first guess at the structure, which DFT may not use (10 atoms): 11 s on 4 vCPUs (Intel Xeon).", "r²SCAN single point, 2 runs (10 atoms): 9 s (72 k-points, spin-polarised) and 16 s (300 k-points) on 4 vCPUs.", "r²SCAN relaxation (10 atoms, 72 k-points, 6 steps): 9 s on 4 vCPUs (AMD EPYC 9R45).", "r²SCAN single point with band energies, 2 runs (10 atoms, 72 k-points): 7 s (bands at 14 k-points) and 12 s (bands at 86 k-points) on 4 vCPUs (AMD EPYC).", "Together these used 4.3 vCPU-minutes."]}}